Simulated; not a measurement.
{"material": "amorphous SiO₂/largely crystalline HfO₂ with an oxide layer of 75% Ce and 25% Lu", "family": "dipole layers between amorphous silica and largely crystalline hafnia", "design": {"dopant": "Lu", "codopant": "Ce", "share": 75}, "added_cations_1e14_per_cm2": {"Ce": 5.44, "Lu": 1.81}, "method": "Learned potentials made this structure. NEP89 quenched the two films, and PET-MAD relaxed them, and then, with every mass set to 25 u, melted the middle of the stack at 5000 K, held it at 3200 K for 4.5 ps, cooled it to 1400 K in 9 ps and then to 100 K, and relaxed it. r²SCAN at 500 eV (PAW, Γ point, dipole correction) then relaxed it for up to 12 steps, towards 0.12 eV/Å. Atoms tagged 0 stayed where the potentials put them, and those tagged 2 moved as one body. The undoped stacks' and crystalline oxides' values were calculated beforehand in the DFT code, with the same PAW files. A threshold shift is the vacuum step of a blank, which is the same stack with a layer of HfO₂, less this stack's.", "check_against_measurements": "This method missed its check: for six elements, differences between mean shifts were 0.32 V off, where 0.25 was allowed and predicting no change gives 0.44. That supports a large change's direction, and not its size. The other quantities are unchecked. No measured shift was compared for Ce. No measured shift was compared for Lu.", "limits": "There is no silicon channel, gate metal or fixed charge, and the layer was put at the interface by hand. The potentials have no explicit long-range electrostatics. PET-MAD's energies favour large dipoles more than r²SCAN's do, so it probably exaggerates differences between layers. The slab's free faces can set its gap. The melt's height is fixed by an assumed volume for each oxide, which the added thickness mostly repeats.", "note": "This is one small glass. Its step scatters from glass to glass by 0.6 to 1.2 V, depending on the layer, so only the mean of many is a prediction. A state's shares are as the DFT code divides it among the atoms, and another division would give other shares.", "zero_of_the_shifts": "The blank only adds HfO₂ to HfO₂, which should shift nothing, yet its vacuum step lies 0.26 ± 0.05 V from that of the stack with no layer, for an unknown cause. So the zero of these shifts is unsure by about that much, and those from the blank were mostly more negative than the measured ones.", "threshold_shift_of_all_cells_V": {"mean": -0.427, "standard_error": 0.062, "cells": 127, "mean_from_the_stack_with_no_layer": -0.159}, "r2SCAN": {"vacuum_step_hafnia_less_silica_eV": -0.907, "slab_gap_eV": 1.684, "highest_filled_state_shares": {"Si": 0.02, "O": 0.88, "Hf": 0.0, "Ce": 0.09, "Lu": 0.01}, "lowest_empty_state_shares": {"Si": 0.0, "O": 0.04, "Hf": 0.0, "Ce": 0.96, "Lu": 0.0}, "threshold_shift_V": -1.068, "largest_force_left_eV_per_angstrom": 0.492, "dopants": {"Ce": {"effective_coordination_number": 4.96, "oxygen_bond_angstrom": 2.235, "share_of_its_oxygens_on_Si": 0.55, "share_of_its_oxygens_on_Hf": 0.48}, "Lu": {"effective_coordination_number": 4.08, "oxygen_bond_angstrom": 2.118, "share_of_its_oxygens_on_Si": 1.0, "share_of_its_oxygens_on_Hf": 0.0}}, "Si_O_Si_bridges": 38, "oxygens_on_one_Si": 20, "O_O_bonds": 0}, "structure_from_the_learned_potentials": {"cell_angstrom": [10.5, 10.5, 30.0], "elements": "Si Si O O O Si O Si Si O O Si O O Si O O O O O O Si O O Si Si Si Si O O O Si O O O O Si O Si O O O O O Si O O O Si O O Si O Si O O Si O O O Si O Si O O O O O Si O Si O O O O Hf O Hf O Hf O O Hf O Hf Hf O O Hf O O O Hf O Hf O Hf O O O Hf O Hf O Hf Hf O Hf O O O O O O O O O O O O Hf O O O O Hf Hf O O Hf O O O Hf Hf Hf O Hf O O Hf O O O Ce Ce O Lu O O Ce O O O O O O O O Lu Ce Ce O O O O Ce", "tags": "01101100010001111011011010111101100111011111110010010011101000001100010021211111222212222112121221111122111221211121212122121212122221222111221111111111111111111111111", "positions_angstrom": [[5.265, 9.789, 6.502], [7.574, 5.768, 9.561], [2.069, 2.809, 17.249], [4.364, 3.748, 6.906], [8.614, 5.101, 10.65], [1.353, 5.849, 12.473], [2.082, 4.79, 7.557], [4.171, 7.804, 8.515], [0.012, 1.104, 7.228], [1.321, 1.455, 12.159], [4.382, 6.175, 8.234], [0.307, 8.926, 6.237], [2.952, 1.602, 7.711], [5.132, 2.39, 13.545], [7.888, 0.994, 13.536], [5.974, 4.725, 13.301], [4.858, 6.831, 12.382], [5.263, 8.869, 7.879], [9.724, 2.668, 11.09], [9.216, 0.642, 12.671], [6.665, 4.502, 9.027], [2.407, 0.319, 11.768], [1.806, 2.933, 9.441], [0.81, 10.486, 6.34], [10.284, 1.903, 12.449], [8.231, 9.89, 6.474], [8.679, 7.879, 15.736], [4.104, 6.357, 11.065], [1.941, 5.756, 13.934], [10.253, 2.714, 13.832], [0.596, 0.721, 8.727], [3.341, 6.782, 16.885], [3.301, 3.213, 15.163], [3.448, 6.298, 5.866], [4.139, 8.991, 5.575], [7.653, 2.631, 13.317], [4.993, 0.758, 13.496], [6.191, 3.011, 11.18], [2.056, 1.378, 9.044], [8.851, 2.7, 17.033], [9.553, 8.203, 9.997], [9.658, 6.557, 15.574], [6.734, 6.767, 10.496], [2.277, 7.826, 16.33], [9.953, 4.2, 10.62], [2.976, 5.236, 16.564], [1.498, 8.148, 5.446], [10.365, 4.466, 9.033], [6.255, 3.252, 12.76], [6.758, 9.815, 5.815], [2.825, 8.132, 7.656], [5.558, 3.696, 9.867], [8.307, 6.558, 8.326], [2.994, 7.885, 6.049], [1.731, 9.413, 12.033], [2.749, 0.477, 10.157], [2.135, 3.911, 16.047], [8.932, 0.849, 6.865], [7.587, 7.912, 14.538], [9.318, 9.075, 5.548], [3.603, 5.219, 7.126], [0.397, 2.699, 7.118], [4.455, 2.186, 7.513], [5.073, 0.924, 6.676], [4.474, 4.825, 10.456], [2.438, 6.296, 11.283], [5.297, 2.321, 8.912], [10.45, 8.149, 7.655], [1.056, 3.74, 8.227], [3.869, 0.421, 12.417], [9.045, 8.014, 8.485], [8.076, 9.159, 7.907], [2.021, 5.644, 24.494], [3.59, 9.737, 18.728], [9.016, 5.644, 24.491], [9.138, 8.653, 18.879], [8.068, 0.836, 15.132], [3.776, 5.857, 20.361], [8.782, 7.012, 20.165], [7.219, 0.472, 20.474], [9.01, 2.834, 24.55], [2.015, 0.393, 24.5], [0.268, 1.685, 24.128], [0.271, 0.432, 22.545], [9.037, 3.168, 19.103], [9.023, 9.523, 23.031], [9.021, 0.395, 24.502], [0.267, 3.158, 22.742], [3.768, 6.933, 24.127], [3.788, 4.376, 19.013], [7.206, 9.26, 19.338], [5.518, 8.083, 24.554], [7.246, 5.75, 20.443], [5.514, 0.393, 24.487], [1.971, 8.485, 19.206], [7.276, 0.426, 22.544], [2.019, 4.271, 23.023], [9.029, 4.541, 20.883], [2.011, 4.549, 20.869], [2.016, 1.743, 20.675], [5.502, 3.152, 19.238], [9.89, 9.033, 15.621], [9.014, 4.269, 23.025], [7.254, 5.68, 22.544], [0.212, 5.919, 20.346], [3.805, 0.504, 20.431], [8.986, 1.772, 20.617], [5.511, 4.273, 23.027], [2.021, 2.836, 24.551], [0.302, 7.34, 18.816], [2.018, 8.086, 24.553], [7.079, 4.66, 15.808], [2.009, 9.718, 20.866], [5.419, 9.798, 20.937], [7.273, 8.404, 22.742], [5.515, 1.772, 20.708], [5.514, 5.641, 24.505], [5.554, 2.661, 16.988], [3.756, 0.424, 22.539], [0.25, 1.934, 18.822], [5.519, 9.515, 23.023], [5.511, 2.834, 24.551], [2.059, 7.037, 20.641], [3.77, 8.4, 22.734], [9.154, 9.739, 20.807], [3.763, 1.684, 24.12], [1.987, 3.184, 19.268], [3.766, 3.148, 22.726], [5.486, 4.515, 20.918], [7.268, 6.933, 24.129], [0.271, 8.404, 22.732], [0.273, 5.681, 22.54], [7.261, 3.154, 22.732], [0.242, 0.645, 20.426], [0.271, 6.937, 24.122], [2.02, 9.522, 23.025], [3.773, 5.677, 22.543], [7.206, 1.313, 16.915], [0.432, 9.845, 18.761], [5.609, 6.882, 19.913], [7.264, 1.687, 24.123], [9.024, 8.083, 24.554], [0.632, 4.315, 15.774], [1.797, 0.256, 16.143], [3.701, 1.061, 16.721], [5.645, 8.45, 18.188], [6.505, 0.253, 13.055], [0.979, 8.077, 10.732], [7.243, 4.396, 18.961], [3.379, 7.048, 18.52], [10.398, 0.668, 16.652], [3.806, 1.874, 18.878], [4.567, 0.278, 14.949], [0.558, 4.682, 11.697], [5.796, 10.379, 17.25], [8.545, 5.452, 13.344], [0.25, 4.45, 18.974], [8.698, 0.031, 17.717], [7.183, 1.844, 18.906], [0.866, 7.524, 14.789], [5.171, 4.521, 15.486], [9.165, 4.27, 15.001], [0.382, 7.174, 12.53], [4.904, 6.876, 16.467], [8.028, 7.903, 17.255], [3.975, 7.749, 10.097], [7.08, 6.739, 12.725]]}, "structure_after_r2SCAN": {"cell_angstrom": [10.5, 10.5, 30.0], "elements": "Si Si O O O Si O Si Si O O Si O O Si O O O O O O Si O O Si Si Si Si O O O Si O O O O Si O Si O O O O O Si O O O Si O O Si O Si O O Si O O O Si O Si O O O O O Si O Si O O O O Hf O Hf O Hf O O Hf O Hf Hf O O Hf O O O Hf O Hf O Hf O O O Hf O Hf O Hf Hf O Hf O O O O O O O O O O O O Hf O O O O Hf Hf O O Hf O O O Hf Hf Hf O Hf O O Hf O O O Ce Ce O Lu O O Ce O O O O O O O O Lu Ce Ce O O O O Ce", "tags": "01101100010001111011011010111101100111011111110010010011101000001100010021211111222212222112121221111122111221211121212122121212122221222111221111111111111111111111111", "positions_angstrom": [[5.265, 9.789, 6.502], [7.562, 5.772, 9.556], [1.575, 2.076, 17.255], [4.364, 3.748, 6.906], [8.618, 5.104, 10.633], [1.331, 5.594, 12.486], [2.082, 4.79, 7.557], [4.171, 7.804, 8.515], [0.012, 1.104, 7.228], [1.061, 1.211, 12.095], [4.382, 6.175, 8.234], [0.307, 8.926, 6.237], [2.952, 1.602, 7.711], [4.745, 2.152, 13.206], [7.636, 0.684, 13.466], [5.636, 4.461, 13.437], [4.731, 6.673, 12.373], [5.263, 8.869, 7.879], [9.573, 2.545, 10.913], [8.915, 0.476, 12.485], [6.665, 4.502, 9.027], [2.24, 0.169, 11.699], [1.796, 2.934, 9.434], [0.81, 10.486, 6.34], [10.022, 1.7, 12.266], [8.231, 9.89, 6.474], [8.385, 7.296, 15.767], [4.022, 6.245, 11.016], [1.855, 5.391, 13.963], [9.925, 2.52, 13.622], [0.596, 0.721, 8.727], [2.913, 6.022, 17.015], [2.916, 2.488, 15.213], [3.448, 6.298, 5.866], [4.139, 8.991, 5.575], [7.265, 2.317, 13.497], [4.813, 0.541, 13.449], [6.263, 3.051, 11.189], [2.056, 1.378, 9.044], [8.346, 1.924, 17.072], [9.467, 8.155, 10.011], [9.38, 6.009, 15.492], [6.67, 6.712, 10.496], [1.857, 7.13, 16.573], [9.882, 4.102, 10.578], [2.569, 4.497, 16.639], [1.498, 8.148, 5.446], [10.365, 4.466, 9.033], [6.002, 3.062, 12.759], [6.758, 9.815, 5.815], [2.825, 8.132, 7.656], [5.583, 3.667, 9.859], [8.307, 6.558, 8.326], [2.994, 7.885, 6.049], [1.596, 9.252, 11.599], [2.819, 0.619, 10.232], [1.738, 3.195, 16.078], [8.932, 0.849, 6.865], [7.292, 7.48, 14.594], [9.318, 9.075, 5.548], [3.603, 5.219, 7.126], [0.397, 2.699, 7.118], [4.455, 2.186, 7.513], [5.073, 0.924, 6.676], [4.447, 4.742, 10.41], [2.389, 6.064, 11.275], [5.297, 2.321, 8.912], [10.45, 8.149, 7.655], [1.056, 3.74, 8.227], [3.48, 0.032, 12.723], [9.045, 8.014, 8.485], [8.076, 9.159, 7.907], [1.505, 4.808, 24.531], [3.094, 8.893, 18.841], [8.501, 4.808, 24.528], [8.671, 7.825, 18.927], [7.876, 0.315, 15.025], [3.282, 5.026, 20.429], [8.266, 6.199, 20.186], [6.723, -0.299, 20.498], [8.494, 1.998, 24.587], [1.5, -0.443, 24.537], [-0.248, 0.849, 24.165], [-0.244, -0.404, 22.582], [8.507, 2.354, 19.114], [8.508, 8.687, 23.068], [8.506, -0.441, 24.539], [-0.249, 2.322, 22.779], [3.253, 6.097, 24.164], [3.282, 3.562, 19.066], [6.77, 8.538, 19.317], [5.002, 7.247, 24.591], [6.744, 4.932, 20.5], [4.998, -0.443, 24.524], [1.46, 7.653, 19.268], [6.761, -0.41, 22.581], [1.504, 3.435, 23.06], [8.518, 3.72, 20.92], [1.491, 3.718, 20.901], [1.514, 0.934, 20.71], [5.012, 2.342, 19.249], [9.581, 8.455, 15.675], [8.498, 3.433, 23.062], [6.739, 4.844, 22.582], [-0.294, 5.078, 20.394], [3.294, -0.289, 20.469], [8.471, 0.956, 20.631], [4.996, 3.437, 23.064], [1.505, 2.0, 24.588], [-0.186, 6.498, 18.875], [1.503, 7.25, 24.59], [6.711, 4.089, 15.926], [1.477, 8.902, 20.91], [4.916, 8.959, 20.913], [6.757, 7.568, 22.779], [5.011, 0.953, 20.73], [4.998, 4.805, 24.542], [5.106, 2.043, 17.07], [3.241, -0.412, 22.576], [-0.244, 1.114, 18.851], [5.004, 8.679, 23.06], [4.996, 1.998, 24.588], [1.55, 6.209, 20.708], [3.254, 7.564, 22.771], [8.659, 8.925, 20.855], [3.248, 0.848, 24.158], [1.484, 2.374, 19.302], [3.25, 2.312, 22.763], [4.986, 3.69, 20.953], [6.752, 6.097, 24.166], [-0.244, 7.568, 22.769], [-0.243, 4.845, 22.577], [6.746, 2.318, 22.769], [-0.261, -0.179, 20.47], [-0.244, 6.101, 24.16], [1.505, 8.686, 23.062], [3.257, 4.841, 22.58], [6.679, 0.561, 16.782], [-0.087, 9.03, 18.792], [5.118, 6.09, 20.008], [6.748, 0.851, 24.16], [8.508, 7.248, 24.591], [0.268, 3.662, 15.766], [1.454, -0.432, 16.116], [3.268, 0.459, 16.646], [5.052, 7.786, 18.412], [6.264, 0.005, 12.856], [0.844, 7.734, 10.656], [6.74, 3.588, 19.011], [2.926, 6.224, 18.645], [9.922, 0.023, 16.702], [3.298, 1.052, 18.875], [4.889, 0.285, 15.039], [0.492, 4.477, 11.684], [5.235, 9.657, 17.326], [8.247, 4.989, 13.294], [-0.26, 3.628, 19.01], [8.181, -0.702, 17.56], [6.672, 1.008, 18.868], [0.627, 7.06, 14.86], [4.833, 3.948, 15.572], [8.81, 3.799, 14.958], [0.376, 6.937, 12.591], [4.466, 6.162, 16.575], [7.737, 7.137, 17.256], [3.9, 7.664, 10.092], [6.868, 6.412, 12.739]]}, "run_times": ["melt and quench of 2 cells with the learned potential PET-MAD, 64 runs (167 atoms): 2,022 to 11,481 s each on 4 vCPUs (AMD EPYC, Intel Xeon).", "r²SCAN relaxation, 128 runs (167 atoms): 419 to 11,751 s each on 16 vCPUs (AMD EPYC, Intel Xeon).", "HSE06 single point, 4 runs (167 atoms): 603 to 1,278 s each on 16 vCPUs (AMD EPYC, Intel Xeon)."]}